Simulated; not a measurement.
{"formula": "Ca3SnSe4", "space_group": "Cmmm", "property": "band gap under pressure", "method": {"name": "r²SCAN+rVV10, from cells of slightly less and more volume with the shape and atoms relaxed, at 0 K", "program": "dft", "known_error": "In our tests of r²SCAN on nine mostly stiff crystals without moments, the gap's dE/d ln V was on average 1.0 eV from the measured one and its dE/dP 7 meV per GPa, though a soft crystal's error per GPa can be many times that."}, "notes": ["The slopes leave out spin–orbit coupling, which can change them.", "The remaining notes are on the crystal's structure and ground state.", "The gap in r²SCAN+rVV10 is typically 20 to 30% too narrow, by our tests."], "caution": "Some of these results are doubtful; see the notes after them.", "values": {"gap_slope_with_pressure_meV_per_GPa": -90.0, "gap_slope_with_log_volume_eV": 4.86, "least_direct_gap_slope_with_log_volume_eV": 0.6, "hydrostatic_bulk_modulus_GPa": 54.0}, "structure": {"cell": {"a": 8.431, "b": 11.904, "c": 4.198}, "sites": [["Ca", "2a", 0, 0, 0], ["Ca", "4f", 0.25, 0.25, 0.5], ["Sn", "2b", 0.5, 0, 0], ["Se", "4h", 0.2448, 0, 0.5], ["Se", "4i", 0, 0.2479, 0]], "relaxed_in": "r²SCAN+rVV10", "starting_structure": "a calculated one from the Alexandria database"}, "ground_state": {"method": "r²SCAN+rVV10", "program": "dft", "energy_above_hull_meV_per_atom": 39, "band_gap_eV": 1.95, "band_gap_with_spin_orbit_eV": 1.93, "magnetic_order": "none"}, "notes_on_the_results": {"notes": ["With 2% less and more volume (steps of 0.02 in ln V), and the shape and atoms relaxed, the pressure changes by +1.13 and −1.04 GPa, which is a bulk modulus of 54.0 GPa. Each 1% of volume changes a by 0.32%, b by 0.34% and c by 0.34%.", "The r²SCAN+rVV10 gap changes by −100 meV when squeezed and by +95 meV when stretched, so dE/d ln V is 4.86 eV and dE/dP is −90.0 meV per GPa.", "The least direct gap changes by −14 meV when squeezed and by +11 meV when stretched, so its dE/d ln V is 0.60 eV and its dE/dP is −11.2 meV per GPa.", "A slope of under 1 eV in the volume is within the method's error, so even its sign is unsure.", "The remaining notes are on the crystal's structure and ground state.", "Another structure of this formula, one from Alexandria in space group P4/mmm, lies 18 meV per atom below the crystal."]}, "run_times": {"this_property": ["r²SCAN+rVV10 relaxation in a fixed cell, 6 runs (8 atoms, 225 k-points): from 8 s (2 steps) to 10 s (3 steps) on 16 vCPUs, summing to 53 s.", "r²SCAN+rVV10 single point with band energies, 3 runs (8 atoms, 54 k-points, bands at 39 k-points): 13 to 17 s each on 4 vCPUs (Intel Xeon), summing to 44 s.", "Together these used 17 vCPU-minutes."]}}